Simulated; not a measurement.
{"formula": "YWN3", "space_group": "Ama2", "property": "surface energy and band edges", "of": {"face": "(0 1 0)", "termination": "N, with W at 0.48 Å beneath it as cut"}, "method": {"name": "r²SCAN on a slab, with HSE06 for the band edges that are marked so", "program": "dft", "known_error": "In our tests on ten faces, ionisation energies were on average 0.4 eV off in HSE06 and 0.8 in r²SCAN, and up to 1.1 and 1.7 too low (MgO), and seven faces' affinities 0.3 and 0.4 eV off on average, and up to 0.9 and 1.2; the surface energy is untested."}, "notes": ["The cut breaks 9.8 W–N (2.15 Å) bonds per nm², for the two new faces together.", "The slab is bare and stoichiometric. A learned potential (PET-OMat) chose its cut and starting positions, from which r²SCAN relaxed it, with its middle held. A reconstruction may have been missed.", "The values leave out spin–orbit coupling.", "The remaining notes are on the crystal's structure and ground state.", "The gap in r²SCAN is typically 20 to 30% too narrow, by our tests."], "caution": "The crystal's structure or ground state is in some doubt; see the notes after the results.", "structure": {"cell": {"a": 3.746, "b": 14.556, "c": 5.427}, "sites": [["Y", "4b", 0.25, 0.1704, 0], ["W", "4b", 0.25, 0.4117, 0.0486], ["N", "4b", 0.25, 0.0553, 0.6384], ["N", "4b", 0.25, 0.3033, 0.2284], ["N", "4b", 0.25, 0.3827, 0.7273]], "relaxed_in": "r²SCAN", "starting_structure": "a calculated one from the Materials Project", "slab": {"atoms": 30, "thickness_A": 21.8, "surface_cell": {"a": 3.75, "b": 5.43, "gamma": 90.0}}}, "values": {"surface_energy_J_per_m2": 0.75, "ionisation_energy_eV": 5.78, "electron_affinity_eV": 4.01, "ionisation_energy_hse06_eV": 6.24, "electron_affinity_hse06_eV": 3.75, "gap_at_face_eV": 1.77, "tensile_surface_stress_averaged_over_directions_N_per_m": 4.1, "outer_atoms_move_out_from_slab_middle_A": {"N": 0.03}}, "ground_state": {"method": "r²SCAN", "program": "dft", "energy_above_hull_meV_per_atom": 35, "magnetic_order": "none"}, "notes_on_the_results": {"notes": ["The remaining notes are on the crystal's structure and ground state.", "The crystal lies 35 meV per atom above another structure of this formula, one from our own calculations in space group Pnma."]}, "run_times": {"this_property": ["The learned potential PET-OMat, first guess at the structure, which DFT may not use (10 atoms): 10 s on 4 vCPUs (AMD EPYC).", "The learned potential PET-OMat, screening and relaxations of candidate slabs, 3 runs (at most 128 atoms): from 56 s (1 face) to 9.7 min (13 faces) on 16 vCPUs, summing to 15 min.", "r²SCAN relaxation in a fixed cell (20 atoms, 15 k-points, cell with vacuum, 6 steps): 24 s on 4 vCPUs (AMD EPYC).", "r²SCAN relaxation in a fixed cell, 5 runs (cell with vacuum): from 15 s (30 atoms, 9 k-points, 6 steps) to 67 s (60 atoms, 9 k-points, 8 steps) on 16 vCPUs (AMD EPYC), summing to 2.5 min.", "r²SCAN single point, 8 runs: from 10 s (10 atoms, 96 k-points) to 40 s (30 atoms, 24 k-points, cell with vacuum) on 4 vCPUs (AMD EPYC), summing to 2.8 min.", "r²SCAN single point, 3 runs (16 k-points, cell with vacuum): from 18 s (50 atoms) to 30 s (60 atoms) on 16 vCPUs (AMD EPYC), summing to 66 s.", "r²SCAN single point with band energies, 3 runs (cell with vacuum): from 23 s (30 atoms, 24 k-points, bands at 33 k-points) to 69 s (50 atoms, 16 k-points, bands at 26 k-points) on 16 vCPUs (AMD EPYC), summing to 2.5 min.", "r²SCAN single point with band energies, 2 runs (10 atoms, bands at 1 k-point): 8 s (48 k-points) and 11 s (90 k-points) on 4 vCPUs (AMD EPYC).", "HSE06 single point with band energies (10 atoms, 90 k-points, bands at 2 k-points): 20 s on 16 vCPUs (AMD EPYC).", "HSE06 single point, 2 runs (cell with vacuum): 22 s (20 atoms, 12 k-points) and 53 s (30 atoms, 9 k-points) on 16 vCPUs (AMD EPYC).", "Together these used 6.2 vCPU-hours.", "These runs were for 3 cuts of its faces together."]}}